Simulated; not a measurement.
{"formula": "Ba3SnP3", "space_group": "P2_1/c", "property": "point defect", "of": {"defect": "interstitial H"}, "method": {"name": "r²SCAN+rVV10 supercell at one k-point, searched from several starting structures in PBEsol, corrected for its size, and set against HSE06's band edges", "program": "VASP 6.6.1, with our DFT code for the band edges and the permittivity, and pydefect 0.10.1 for the correction", "known_error": "Hydrogen's levels were 0.07 eV from measured ones on average in eight semiconductors; formation energies were 0.5 eV off for Schottky and Frenkel pairs, nearly all in halides, and a like calculation of neutral oxygen vacancies was 0.8 eV off."}, "notes": ["Charges from +1 to −1 were calculated, in a supercell of 56 atoms whose images lie 9.5 Å apart. There, at one mean-value k-point, away from Γ, VASP relaxed 13 defect structures with PBEsol, and then, with r²SCAN+rVV10, the best at each charge that the defect held. A relaxation stops, often at its first step in the second functional, once it is predicted to gain under 4 meV more in the first or 8 meV in the second, and that gain is counted. One that runs out of steps may have up to 50 meV left. The size correction (after Kumagai and Oba) uses a static permittivity of 21 to 28 by axis.", "H₂ is taken as no richer than at 1000 K and 1 bar, and all else is at 0 K.", "Only its likeliest places were calculated, so a lower one may have been missed. Only the nearest neighbours are listed, so longer bonds may be left out."], "caution": "The crystal's structure or ground state is in some doubt; see the notes after the results.", "structure": {"cell": {"a": 8.819, "b": 12.697, "c": 8.625, "beta": 114.23}, "sites": [["Ba", "4e", 0.0001, 0.1648, 0.0088], ["Ba", "4e", 0.2321, 0.5696, 0.2016], ["Ba", "4e", 0.4396, 0.2053, 0.821], ["Sn", "4e", 0.3354, 0.5062, 0.8616], ["P", "4e", 0.1664, 0.1322, 0.433], ["P", "4e", 0.2574, 0.6972, 0.8749], ["P", "4e", 0.3407, 0.0314, 0.0806]], "relaxed_in": "r²SCAN+rVV10", "starting_structure": "a calculated one from the Materials Project"}, "values": {"host_band_gap_eV": 1.38, "stable_charges": [1, -1], "transition_levels": [{"charges": "+1/-1", "above_valence_band_eV": 0.61, "below_conduction_band_eV": 0.77}], "formation_energy_with_fermi_level_at_valence_band_top_eV": {"+1": 0.44, "0": 1.58, "-1": 1.65}, "formation_energy_with_fermi_level_in_mid_gap_eV": 0.96, "growth_for_these_energies": {"favours_the_defect": "most", "chemical_potentials_from_elements_at_0_K_eV": {"H": -0.71}, "in_equilibrium_with": ["H₂ gas at 1000 K and 1 bar"]}}, "ground_state": {"method": "r²SCAN+rVV10", "program": "our DFT code", "energy_above_hull_meV_per_atom": 0, "magnetic_order": "none"}, "notes_on_the_results": {"notes": ["Aligned by the mean electrostatic potential, HSE06's valence-band top lies 0.21 eV below r²SCAN+rVV10's, and its conduction-band bottom 0.17 eV above r²SCAN+rVV10's, whose gap is 1.00 eV with the supercell's settings. These values leave out spin–orbit coupling, which hardly changes the ground state's gap. Unless it is said below, a deep level stays put while those edges move, so its depth changes by that edge's shift.", "The level (+1/−1) takes more than one electron at once (negative U), and there the charge 0 lies 0.54 eV higher.", "At a charge of +1, it has 1 P at 1.41 Å. At a charge of −1, it has 4 Ba at 2.62 to 2.79 Å and 1 P at 3.11 Å.", "The remaining notes are on the crystal's structure and ground state.", "At its size, the gap in r²SCAN+rVV10 is typically 20 to 40% too narrow, by our tests, and can be under half the real one."]}, "run_times": {"this_property": ["Our DFT code, r²SCAN single point (28 atoms, 12 k-points): 24 s on 4 vCPUs (AMD EPYC).", "Our DFT code, r²SCAN single point (28 atoms, 48 k-points): 22 s on 16 vCPUs (AMD EPYC).", "Our DFT code, r²SCAN single point with band energies, 3 runs (28 atoms, 12 k-points): from 11 s (bands at 10 k-points) to 31 s (bands at 49 k-points) on 16 vCPUs (AMD EPYC), summing to 57 s.", "Our DFT code, HSE06 single point with band energies (28 atoms, 10 k-points, bands at 6 k-points): 6.3 min on 32 vCPUs (AMD EPYC).", "Our DFT code, r²SCAN single point with band energies (28 atoms, 24 k-points, bands at 4 k-points): 14 s on 16 vCPUs (AMD EPYC).", "Our DFT code, r²SCAN DFPT Γ-point phonons, permittivity and Born charges with their ground state (28 atoms, 32 k-points, further k-points of its own for the field's response): 6.4 min on 16 vCPUs (AMD EPYC).", "pydefect, finite-size charge corrections, 14 runs: 2 to 3 s each on 4 vCPUs (AMD EPYC), summing to 32 s.", "Its runs, timed or not, include those on the perfect crystal, and any on an element, but not those behind its hull of competing phases."]}}